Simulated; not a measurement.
{"formula": "C12H22Er2O23", "space_group": "P1", "property": "orbital make-up of the electronic states", "method": {"name": "r²SCAN+rVV10, with Löwdin's projections of the states", "program": "our DFT code", "known_error": "In our tests on 61 crystals, our DFT code and VASP agreed within 0.05 eV on a centre and 1 point on a share nine times in ten, but another choice of orbitals often changes a share by 10 to 60% of itself, and typically moves a centre by 0.1 eV, or by 0.3 for an early metal's d and 0.7 for a metal's p."}, "notes": ["Our DFT code projects the states on free atoms' orbitals, made orthogonal by Löwdin's method, and our own script averages over energy, so counts and shares are approximate.", "A shell's centre is the mean energy of the middle 80% of its filled states, over all its element's atoms, and its marks are the means around their 10% and 90% points. Its count includes its share of the bonds, so a formally empty shell has one too.", "What a shell has below the lowest energy that is counted, as in the 2s bands of N, O and F, is left out, so its count can be short.", "Energies are from the valence-band top, and states are counted down to −12 eV. A shell may have gaps between its marks, so its centre is a mean and needn't be a level. Weight in a distant band can pull a mark far out, and the centre too.", "The shares of the highest filled and the lowest empty state are means over any states that are degenerate with them. Those within 0.3 eV can differ, since a flatter band nearby can outweigh that state.", "The rest of the states lies in shells that aren't named, such as most elements' outer s, or in no orbital, as between the atoms. Most metals' empty p shells aren't projected on, so their neighbours' counts and shares take in part of that weight.", "The d shell of Er is wide enough to take in part of the neighbours' states, so its weight in the filled states can be too high.", "The remaining notes are on the crystal's structure and ground state.", "Er is calculated as trivalent, with its 4f electrons held in the core, so their moment and levels are left out. Its PAW file is pslibrary's, regenerated with an added f projector that was set by agreement with VASP.", "The gap in r²SCAN+rVV10 is usually too narrow, but the 4f levels that are left out, above all Pr's and Tb's, can really lie inside a wide gap, and make the real one narrower still."], "structure": {"cell": {"a": 5.925, "b": 7.285, "c": 12.824, "alpha": 102.27, "beta": 101, "gamma": 91.17}, "sites": [["Er", "1a", 0.0026, 0.005, -0.0035], ["Er", "1a", 0.0387, 0.6332, 0.3601], ["H", "1a", -0.0712, 0.4041, 0.7618], ["H", "1a", 0.218, 0.663, 0.8968], ["H", "1a", 0.1688, 0.0529, 0.4369], ["H", "1a", 0.1973, 0.0479, 0.7483], ["H", "1a", 0.2951, 0.1766, 0.6148], ["H", "1a", 0.2193, 0.822, 0.1622], ["H", "1a", 0.2882, 0.351, 0.5554], ["H", "1a", 0.4141, 0.8339, 0.9518], ["H", "1a", 0.3737, 0.7743, 0.7452], ["H", "1a", 0.5014, 0.1045, 0.4125], ["H", "1a", 0.5263, 0.1453, 0.2395], ["H", "1a", 0.5248, 0.5843, 0.1156], ["H", "1a", 0.5731, 0.4307, 0.94], ["H", "1a", 0.6182, 0.5122, 0.3996], ["H", "1a", 0.7371, 0.213, 0.6157], ["H", "1a", 0.659, 0.7008, 0.6304], ["H", "1a", 0.8321, 0.3252, 0.191], ["H", "1a", 0.8045, 0.9275, 0.5665], ["H", "1a", 0.9657, 0.288, 0.5942], ["H", "1a", 0.7719, 0.4328, 0.4943], ["H", "1a", 0.8771, 0.5846, 0.8387], ["H", "1a", 0.922, 0.3682, 0.9284], ["C", "1a", 0.1749, 0.2043, 0.2474], ["C", "1a", 0.2223, 0.7554, 0.5787], ["C", "1a", 0.3676, 0.0684, 0.2421], ["C", "1a", 0.3855, 0.8547, 0.683], ["C", "1a", 0.4014, 0.9945, 0.3474], ["C", "1a", 0.5152, 0.1911, 0.0052], ["C", "1a", 0.5335, 0.8162, 0.3432], ["C", "1a", 0.6323, 0.8485, 0.6641], ["C", "1a", 0.66, 0.3662, 0.0053], ["C", "1a", 0.6855, 0.5134, 0.1135], ["C", "1a", 0.7959, 0.9046, 0.774], ["C", "1a", 0.8779, 0.6547, 0.1135], ["O", "1a", -0.0012, 0.1629, 0.1709], ["O", "1a", 0.056, 0.6686, 0.188], ["O", "1a", 0.0527, 0.837, 0.5377], ["O", "1a", 0.1851, 0.9558, 0.3728], ["O", "1a", 0.1954, 0.3432, 0.3249], ["O", "1a", 0.2163, 0.2288, 0.554], ["O", "1a", 0.2521, 0.7985, 0.9178], ["O", "1a", 0.2652, 0.5934, 0.5318], ["O", "1a", 0.3071, 0.2086, 0.0091], ["O", "1a", 0.3082, 0.9261, 0.1452], ["O", "1a", 0.3401, 0.0449, 0.72], ["O", "1a", 0.4269, 0.6724, 0.3541], ["O", "1a", 0.6165, 0.0408, 0.0009], ["O", "1a", 0.6598, 0.9615, 0.5901], ["O", "1a", 0.7399, 0.4381, 0.2076], ["O", "1a", 0.7385, 0.8243, 0.3319], ["O", "1a", 0.7742, 0.8034, 0.8409], ["O", "1a", 0.772, 0.4709, 0.4258], ["O", "1a", 0.8216, 0.3307, 0.6171], ["O", "1a", 0.8551, 0.7421, 0.0391], ["O", "1a", 0.8785, 0.3104, 0.9867], ["O", "1a", 0.9401, 0.0435, 0.799], ["O", "1a", 0.9713, 0.4752, 0.8377]], "relaxed_in": "r²SCAN+rVV10", "starting_structure": "a measured one from the Crystallography Open Database"}, "values": {"filled_shells": {"Er 5d": {"electrons_per_atom": 1.2, "centre_eV": -3.69, "lower_mark_eV": -7.3, "upper_mark_eV": -0.7}, "H 1s": {"electrons_per_atom": 0.5, "centre_eV": -6.06, "lower_mark_eV": -8.7, "upper_mark_eV": -2.1}, "C 2p": {"electrons_per_atom": 2.2, "centre_eV": -5.44, "lower_mark_eV": -9.2, "upper_mark_eV": -1.4}, "O 2p": {"electrons_per_atom": 4.8, "centre_eV": -3.25, "lower_mark_eV": -7.4, "upper_mark_eV": -0.5}}, "shares_within_0.3_eV_of_the_valence_band_top_percent": {"O 2p": 79, "C 2p": 14, "H 1s": 2, "Er 5d": 1, "the rest": 4}, "shares_within_0.3_eV_of_the_conduction_band_bottom_percent": {"C 2p": 52, "O 2p": 30, "H 1s": 6, "Er 5d": 5, "the rest": 7}, "shares_of_the_highest_filled_state_percent": {"O 2p": 77, "C 2p": 17, "Er 5d": 1, "H 1s": 1, "the rest": 4}, "shares_of_the_lowest_empty_state_percent": {"C 2p": 51, "O 2p": 28, "Er 5d": 9, "H 1s": 6, "the rest": 6}}, "ground_state": {"method": "r²SCAN+rVV10", "program": "our DFT code", "energy_above_hull_meV_per_atom": 96, "magnetic_order_without_4f_moments": "none"}, "run_times": {"this_property": ["Our DFT code, r²SCAN+rVV10 single point with density of states (59 atoms, 60 k-points, 400-point k-mesh for the density of states): 5.3 min on 16 vCPUs (AMD EPYC)."]}}